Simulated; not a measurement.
{"formula": "RbK4Ag3F12", "space_group": "Im-3", "property": "relaxed structure and formation energy", "method": {"name": "r²SCAN", "program": "dft", "known_error": "On oxides and halides in our tests, it missed measured formation enthalpies by 0.07 eV per atom and volumes by 1% on average. Its competing phases and elements may have used any of our builds. Put on one zero, their energies agreed within 0.13 meV per atom in nine of ten, but about one magnetic run in fifty ended in another state."}, "notes": ["A learned potential took the relaxation's first steps, and DFT finished it. No distortion of lower symmetry was looked for, except any that an order of spins or orbitals brings, so the crystal may be unstable against one.", "The hull is built from a list of measured and predicted phases of these elements, in the same method. Most of those were relaxed by a learned potential and then loosely by DFT, which in a few left the potential's cell as it was.", "In our tests the cohesive energies of 22 transition metals missed by 0.4 eV per atom on average, and a compound carries its elements' errors in proportion.", "The states at the Fermi level are averaged over about 0.1 eV.", "The formation energy is relative to bcc Rb, bcc K, fcc Ag and F₂ molecules.", "Our list of phases has no other structure of this formula, so none was compared.", "Without a U, r²SCAN can turn an insulating oxide or halide with moments into a metal.", "r²SCAN can give a metal moments that are too large, or that the real one lacks, and can choose the wrong order."], "caution": "Some of these results are doubtful; see the notes after them.", "structure": {"cell": {"a": 9.098}, "sites": [["Rb", "2a", 0, 0, 0], ["K", "8c", 0.25, 0.25, 0.25], ["Ag", "6b", 0, 0.5, 0.5], ["F", "24g", 0, 0.1503, 0.3364]], "relaxed_in": "r²SCAN", "before_relaxation": {"source": "a calculated one from the Alexandria database", "space_group": "Im-3", "cell": {"a": 9.282}, "sites": [["Rb", "2a", 0, 0, 0], ["K", "8c", 0.25, 0.25, 0.25], ["Ag", "6b", 0, 0.5, 0.5], ["F", "24g", 0, 0.1494, 0.3357]]}}, "values": {"formation_energy_eV_per_atom": -2.139, "energy_above_hull_meV_per_atom": 57, "cohesive_energy_eV_per_atom": 3.3, "band_gap_eV": 0.0, "states_at_fermi_level_per_eV_per_atom": 0.75, "unenhanced_sommerfeld_coefficient_mJ_per_K2_per_mol_of_atoms": 1.77, "density_g_per_cm3": 3.5, "volume_Å3_per_atom": 18.83, "magnetic_order": "ferromagnetic", "kind_of_order_is_decided_in_this_method": false, "net_moment_μB_per_formula_unit": 2.0, "dimensions_of_bonding": 3, "is_polar": false, "nearest_neighbours_Å": {"Ag–F": 2.02, "K–F": 2.57, "Rb–F": 3.35}, "neighbours": {"Rb": "12 F at 3.35 Å [distorted RbF₁₂ icosahedron]", "K": "6 F at 2.57 Å [KF₆ octahedron, angles 86 to 94°]", "Ag": "4 F at 2.02 Å [AgF₄ square, angles 85 to 95°]", "F": "1 Ag at 2.02 Å, 2 K at 2.57 Å and 1 Rb at 3.35 Å"}, "shortest_distances_of_other_pairs_Å": {"Rb–K": 3.94, "K–Ag": 3.94}, "lowest_mixture_of_other_formulas": [{"formula": "K2AgF4", "space_group": "P2_1/c", "share_of_atoms": 0.525, "formation_energy_eV_per_atom": -2.307, "structure_is_from": "the Materials Project"}, {"formula": "KAgF4", "space_group": "I4/mcm", "share_of_atoms": 0.225, "formation_energy_eV_per_atom": -1.927, "structure_is_from": "the Materials Project"}, {"formula": "RbAgF3", "space_group": "I4/mcm", "share_of_atoms": 0.125, "formation_energy_eV_per_atom": -2.067, "structure_is_from": "the Materials Project"}, {"formula": "Rb2KAgF6", "space_group": "P2_1/c", "share_of_atoms": 0.125, "formation_energy_eV_per_atom": -2.343, "structure_is_from": "our own calculations"}], "energy_above_that_mixture_meV_per_atom": 57}, "notes_on_the_results": {"notes": ["The magnetic order is undecided, since the lowest states are too close to rank with confidence.", "Its Fermi level lies less than 0.1 eV above a gap of about 1.6 eV, with 2 electrons between them for every 20 atoms, and less than 0.1 eV below a gap of about 0.9 eV, with 1 hole between them for every 20 atoms."]}, "run_times": {"relaxation_and_ground_state": ["The learned potential PET-MAD, first guess at the structure, which DFT may not use (20 atoms): 15 s on 4 vCPUs (AMD EPYC).", "r²SCAN single point, 3 runs (20 atoms): from 12 s (4×4×4 k-mesh, light settings) to 20 s (4×4×4 k-mesh, spin-polarised, light settings) on 4 vCPUs (Intel Xeon), summing to 47 s.", "r²SCAN single point, 6 runs (spin-polarised): from 12 s (40 atoms, 32 k-points, light settings) to 39 s (20 atoms, 256 k-points) on 16 vCPUs (Intel Xeon), summing to 2.3 min.", "r²SCAN relaxation (20 atoms, 5×5×5 k-mesh, spin-polarised, 4 steps): 13 s on 16 vCPUs (Intel Xeon).", "r²SCAN single point with band energies, 2 runs (20 atoms, 256 k-points, spin-polarised): 15 s (bands at 9 k-points) and 32 s (bands at 43 k-points) on 16 vCPUs (Intel Xeon).", "Together these used 57 vCPU-minutes."]}}